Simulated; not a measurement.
{"formula": "Rb2Ni2NpS4", "space_group": "C2/m", "property": "magnetic ground state among collinear orders", "method": {"name": "r²SCAN", "program": "dft", "known_error": "On compounds of Ce, Yb and the actinides in our tests, it told rightly whether a magnet has a net moment or is an antiferromagnet in 29 of 41, and gave moments to 30 of 43 that have no magnetic order."}, "notes": ["The moments are spins alone, and a site's is that within a sphere whose radius is about 0.4 of its atom's shortest bond.", "A label such as S1 counts that element's sites, in the structure's order.", "The values with spin–orbit coupling rest on a further run, with no atom moved and the spins started along c. All the others leave it out. A small change in an actinide's spin doesn't show that the coupling matters little.", "The polarisation is averaged over about 0.1 eV.", "A partly filled 5f shell has several states in r²SCAN, and a calculation can end in one that is up to 0.1 eV per atom above the lowest, with another gap and another ranking of the magnetic orders. In our tests, r²SCAN's volumes for metals with moments on uranium, plutonium or americium ran from 6% too small to 15% too large.", "The moments on neptunium are the spins alone, without the orbital moment, which opposes the spin and is usually as large or larger. The real moments on neptunium, and their order, may be quite different, and in many such metals they vanish.", "r²SCAN can give a metal moments that are too large, or that the real one lacks, and can choose the wrong order."], "caution": "Some of these results are doubtful; see the notes after them.", "values": {"magnetic_order": "ferrimagnetic", "kind_of_order_is_decided_in_this_method": false, "net_moment_μB_per_formula_unit": 1.0, "magnetisation_T": 0.056, "site_moments_μB": {"Ni": -1.04, "Np": 3.3, "S1": -0.14, "S2": -0.08}, "spin_polarisation_at_fermi_level_percent": 100, "whole_band_gap_of_the_insulating_spin_eV": 2.06, "with_spin_orbit": {"sizes_of_spin_moments_μB": {"Ni": 1.02, "Np": 3.11}, "net_spin_moment_μB_per_formula_unit": 0.88}, "without_it_on_the_same_k_points": {"sizes_of_spin_moments_μB": {"Ni": 1.04, "Np": 3.3}, "net_spin_moment_μB_per_formula_unit": 1.0}, "list_of_orders": [{"order": "the ground state's order (spins opposed in none of the Ni–Ni pairs at 2.66 Å, all of the Ni–Np pairs at 3.36 Å, none of the Ni–Ni pairs at 5.47 Å and all of the Ni–Np pairs at 7.56 Å)", "energy_meV_per_magnetic_atom": 0}, {"order": "spins opposed in none of the Ni–Ni pairs at 2.66 Å, all of the Ni–Np pairs at 3.36 Å, none of the Ni–Ni pairs at 5.47 Å and none of the Ni–Np pairs at 7.56 Å", "energy_meV_per_magnetic_atom": 8.0}, {"order": "spins opposed in none of the Ni–Ni pairs at 2.66 Å, half of the Ni–Np pairs at 3.36 Å, none of the Ni–Ni pairs at 5.47 Å and half of the Ni–Np pairs at 7.56 Å", "energy_meV_per_magnetic_atom": 29}, {"order": "spins opposed in all of the Ni–Ni pairs at 2.66 Å, all of the Ni–Np pairs at 3.36 Å, none of the Ni–Ni pairs at 5.47 Å and none of the Ni–Np pairs at 7.56 Å (0.7 μB on Ni)", "energy_meV_per_magnetic_atom": 85}]}, "structure": {"cell": {"a": 14.509, "b": 3.902, "c": 7.878, "beta": 109.89}, "sites": [["Rb", "4i", 0.1344, 0, 0.5544], ["Ni", "4i", 0.3143, 0, 0.0144], ["Np", "2a", 0, 0, 0], ["S", "4i", 0.1994, 0, 0.1578], ["S", "4i", 0.4711, 0, 0.222]], "relaxed_in": "r²SCAN", "starting_structure": "a calculated one from the Alexandria database"}, "ground_state": {"method": "r²SCAN", "program": "dft", "energy_above_hull_meV_per_atom": 28}, "notes_on_the_results": {"notes": ["By their coarse meshes of k-points, the list's energies can be several meV off.", "The magnetic order is undecided, since the lowest states are too close to rank with confidence. One of them has opposed spins and no net moment, and the values are for another. Spins are parallel out to 2.66 Å, and opposed in all of the Ni–Np pairs at 3.36 Å and in none of the Ni–Ni pairs at 3.90 Å.", "This is the lowest state found from 12 collinear starts. The list's distances and energies, per Ni or Np atom, are from rougher runs with fewer k-points, on the structure relaxed from parallel spins. Some spins of a parallel start turned over by themselves, so there is no relaxed parallel state to compare with. One of the rougher runs did end with its spins parallel (0.8 μB on Ni), at +65 on the list's scale. The gap depends on the order: in r²SCAN and on the same k-points, another state, with opposed spins and no net moment, has a gap of 0.57 eV. The list leaves out further states, from +30 up.", "It is a half-metal, with its gap in the minority spin. DFT can miss strong correlation in the 5f bands of neptunium, so the real states at the Fermi level may be quite different."]}}